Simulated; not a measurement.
{"formula": "PrNi3", "space_group": "R-3m", "property": "Bader charges", "method": {"name": "r²SCAN, with Bader's analysis of the density", "program": "our DFT code", "known_error": "In our tests on ten compounds of lanthanides with 4f in the core, our DFT code's charge on the lanthanide was 0.03 to 0.08 e higher than VASP's, and no other element's differed by more."}, "notes": ["Sites are numbered by element in the order of the structure's list, and are given only where an element's atoms differ by 0.05 e or more.", "A Bader charge is not an oxidation state: in a salt it's usually smaller, and in an alloy it also counts how the atoms share the space.", "Our own script averages the atoms' charges, and gives any maximum of the density on a bond between two like atoms of a non-metal or metalloid to those atoms.", "Electrons between the atoms, as in an electride, count as an atom's unless the density has a maximum there.", "The remaining notes are on the crystal's structure and ground state.", "Pr is calculated as trivalent, with its 4f electrons held in the core, so their moment and levels are left out. Its PAW file is pslibrary's, regenerated with an added f projector that was set by agreement with VASP."], "caution": "The crystal's structure or ground state is in some doubt; see the notes after the results.", "values": {"mean_charges_e": {"Pr": 1.32, "Ni": -0.44}, "charges_of_unlike_sites_e": {"Pr1": 1.47, "Pr2": 1.24, "Ni1": -0.59, "Ni2": -0.28, "Ni3": -0.47}, "mean_basin_volumes_Å3": {"Pr": 18.4, "Ni": 13.8}}, "structure": {"cell": {"a": 5.025, "c": 24.666}, "sites": [["Pr", "3a", 0, 0, 0], ["Pr", "6c", 0, 0, 0.1385], ["Ni", "3b", 0, 0, 0.5], ["Ni", "6c", 0, 0, 0.3328], ["Ni", "18h", 0.1661, 0.8339, 0.413]], "relaxed_in": "r²SCAN", "starting_structure": "a calculated one from the Materials Project"}, "ground_state": {"method": "r²SCAN", "program": "our DFT code", "energy_above_hull_meV_per_atom": 6, "magnetic_order_without_4f_moments": "ferromagnetic", "kind_of_order_is_decided_in_this_method": false}, "notes_on_the_results": {"notes": ["The remaining notes are on the crystal's structure and ground state.", "The magnetic order is undecided, since the lowest states are too close to rank with confidence. DFT often gives a metal weak moments, outside its 4f shells, that the real one lacks, so this one's may not be real."]}, "run_times": {"this_property": ["Our DFT code, r²SCAN single point with Bader charges (12 atoms, 512 k-points, spin-polarised): 37 s on 16 vCPUs (AMD EPYC)."]}}